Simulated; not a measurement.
{"formula": "LaS", "space_group": "Fm-3m", "property": "an error bar on a formation energy", "method": {"name": "BEEF-vdW's ensemble, starting from the crystal as relaxed in r²SCAN+rVV10", "program": "VASP 6.6.1", "settings": {"compare": "elements"}, "run_in": "BEEF-vdW", "as_run": ["Energies in BEEF-vdW, by VASP. Each spread is one standard deviation over its ensemble of functionals, with the structures and densities held.", "The crystal was relaxed again in BEEF-vdW, and its volume grew by 2.2%."], "by_quantity": ["formation energy: BEEF-vdW, with its ensemble's spread"], "in_general": "The crystal, its elements and competing phases are relaxed in BEEF-vdW, a trained functional with an ensemble of variants (Wellendorff et al., 2012). Of our 124 nonmagnetic compounds, 65% had a measured enthalpy within one spread. BEEF-vdW's formation enthalpies were 0.18 eV per atom too shallow for insulators, 0.12 for carbides, nitrides and borides, and about right for intermetallics. The spread misses errors that all variants share, as in NiO. VASP gives the energies, their parts, forces and stresses, and ASE makes the ensemble's members from the parts. Our own scripts step the structures to their minima, take differences between phases, and work out the members' spread and shares."}, "notes": ["Energies in BEEF-vdW, by VASP. Each spread is one standard deviation over its ensemble of functionals, with the structures and densities held.", "It wasn't set against any competing phase."], "structure": {"cell": {"a": 5.866}, "sites": [["La", "4a", 0, 0, 0], ["S", "4b", 0.5, 0.5, 0.5]], "relaxed_in": "r²SCAN+rVV10", "starting_structure": "a measured one from the Crystallography Open Database"}, "values": {"formation_energy_in_BEEF-vdW_in_eV_per_atom": -2.184, "spread_of_the_formation_energy_over_BEEF-vdW's_ensemble_in_eV_per_atom": 0.159}, "notes_on_the_results": {"notes": ["The crystal was relaxed again in BEEF-vdW, and its volume grew by 2.2%.", "Formation energy: −2.184 eV per atom, with a spread of 0.159, from double hcp La (space group P6_3/mmc) and orthorhombic S₈ (space group Fddd)."], "on_the_method": {"uncertainty_of_the_calculation": {"formation energy": "0.16 eV per atom"}}}, "run_times": {"this_calculation": ["VASP, BEEF-vdW single point (2 atoms, 5×5×5 k-mesh, light settings): 10 s on 16 vCPUs (AMD EPYC).", "The learned potential PET-OMat, finite-difference Hessian to precondition DFT's relaxation, 2 runs (2 atoms): 9 to 10 s each on 4 vCPUs (AMD EPYC).", "VASP, BEEF-vdW relaxation, 2 runs (2 atoms): 33 s (1,024 k-points, 2 steps) and 53 s (13×13×13 k-mesh, 3 steps) on 16 vCPUs (AMD EPYC).", "VASP, BEEF-vdW single point with its error ensemble, 2 runs: 21 s (2 atoms, 13×13×13 k-mesh) and 2.0 min (4 atoms, 980 k-points) on 16 vCPUs (AMD EPYC).", "VASP, BEEF-vdW single point with its error ensemble (32 atoms, 32 k-points): 2.8 min on 32 vCPUs (AMD EPYC).", "Together these used 2.5 vCPU-hours."]}}